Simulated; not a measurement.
{"material": "monolayer PdS₂ on IrO₂(110)", "family": "contacts to monolayer semiconductors", "design": {"channel": "PdS2", "contact": "IrO2", "face": null}, "system": "monolayer PdS₂ on IrO₂(110)", "channel": "PdS₂", "contact": "IrO₂", "contact_structure": "rutile", "contact_face": "(110)", "method": "One unstrained sheet on a slab of the contact, relaxed in r²SCAN+rVV10 by our DFT code, with 0.1 eV of Gaussian smearing, from a structure that the learned potential PET-MAD had chosen and relaxed. The free sheet's HSE06 band edges, with spin–orbit shifts from r²SCAN in VASP, are placed by the electrostatic potential at the sheet's innermost atoms. The values are the cells' weighted mean.", "check_against_measurements": {"summary": "Against published spectra of 18 monolayers on clean conductors (such as those of Bruix et al.), hole barriers were 0.20 eV off (root mean square, and 0.64 at worst), and the change from one channel to another 0.13 eV off, while three monolayer transistors' electron barriers (Xing et al. and Liu et al.) were 0.16 to 0.63 eV under the calculated ones. The change from one contact to another is much less sure: in those spectra it was 0.23 eV off, no better than predicting no change (0.20), and in devices, mostly of thicker flakes that were calculated as one sheet, it was 0.34 eV off against 0.42, a gain that rests on one laboratory's series, with only 5 of 14 large calculated changes measured at half their size or more. One more measured contact gave no result, as its relaxation didn't settle. A later comparison, with one spectrum each of MoSSe, WSSe, PtTe₂, phosphorene, arsenene and PbI₂ (such as that of Sakano et al.), was worse: their hole barriers were 0.38 eV off (0.73 for phosphorene), and a change of channel 0.41 eV, against 0.73 for predicting none. Beyond those, only the dichalcogenides of Mo and W, PtSe₂, InSe and GaSe were compared. The other properties, the metallic compounds and most of the other contacts weren't.", "properties": {"electron barrier": {"bar": "missed, with an error of 0.23 eV in a change of contact in spectra, against 0.20 for predicting no change, though it met the bar in devices and, over all the spectra, for a change of channel", "least_change_taken_as_resolved": "0.45 eV"}, "hole barrier": {"bar": "missed, with an error of 0.23 eV in a change of contact in spectra, against 0.20 for predicting no change, though it met the bar in devices and, over all the spectra, for a change of channel", "least_change_taken_as_resolved": "0.45 eV"}}, "failed": {"a barrier's change between two contacts, against spectra": "an error in a change of 0.23 eV, against a bar of 0.40 and 0.20 for predicting no change, though it beat that against devices"}}, "limits": "This is an ideal, clean and static contact to an undoped sheet, unlike a metal that is evaporated straight onto one. The free sheet's edges are moved rigidly, which leaves out the contact's screening of the gap and the mixing of their states. Barriers read from transistors can be far lower. Only pure Fe, Co and Ni have spin, and no charge density wave is looked for, though a contact's free top layer can relax into one. The sheet can shift one thin slab's work function by up to about 0.3 eV.", "caution": "Some of these results are doubtful; see the notes after them.", "definitions": "The electron barrier is the sheet's conduction edge less the Fermi level, and the hole barrier the Fermi level less its valence edge. The spacing is between the two facing planes of atoms. The work of separation parts the two without letting either relax.", "free_sheet": {"structure": "pentagonal", "lattice_A": [5.407, 5.526], "ionisation_energy_eV": 6.224, "electron_affinity_eV": 3.987}, "values": {"electron_barrier_eV": 1.153, "hole_barrier_eV": 1.084, "work_function_of_slab_underside_eV": 5.977, "vacuum_level_change_on_adding_sheet_eV": -0.822, "rigid_work_of_separation_J_per_m2": 0.884, "spacing_between_outer_planes_A": 1.815}, "cells": [{"contact_thickness": "9 planes", "contact_strains": [-0.0229, -0.0436], "area_A2": 149.4, "weight": 0.5, "values": {"electron_barrier_eV": 1.162, "hole_barrier_eV": 1.075, "work_function_of_slab_underside_eV": 5.993, "vacuum_level_change_on_adding_sheet_eV": -0.829, "rigid_work_of_separation_J_per_m2": 0.879, "spacing_between_outer_planes_A": 1.816}, "largest_force_eV_per_A": 0.02, "structure_from_learned_potential": {"cell_A": [[-10.814, 5.526, 0.0], [-5.407, -11.052, 0.0], [0.0, 0.0, 26.262]], "symbols": ["S", "S", "Pd", "Pd", "S", "S", "S", "S", "Pd", "Pd", "S", "S", "S", "S", "Pd", "Pd", "S", "S", "S", "S", "Pd", "Pd", "S", "S", "S", "S", "Pd", "Pd", "S", "S", "O", "O", "O", "O", "O", "O", "O", "O", "O", "O", "O", "O", "O", "O", "O", "O", "O", "O", "O", "O", "O", "O", "O", "O", "Ir", "Ir", "Ir", "Ir", "Ir", "Ir", "Ir", "Ir", "Ir", "Ir", "Ir", "Ir", "Ir", "Ir", "Ir", "Ir", "O", "O", "O", "O", "O", "O", "O", "O", "O", "O", "O", "O", "O", "O", "O", "O", "O", "O", "O", "O", "O", "O", "O", "O", "O", "O", "O", "O", "O", "O", "O", "O", "Ir", "Ir", "Ir", "Ir", "Ir", "Ir", "Ir", "Ir", "Ir", "Ir", "Ir", "Ir", "Ir", "Ir", "Ir", "Ir", "O", "O", "O", "O", "O", "O", "O", "O", "O", "O", "O", "O", "O", "O", "O", "O", "O", "O", "O", "O", "O", "O", "O", "O", "O", "O", "O", "O", "O", "O", "O", "O", "Ir", "Ir", "Ir", "Ir", "Ir", "Ir", "Ir", "Ir", "Ir", "Ir", "Ir", "Ir", "Ir", "Ir", "Ir", "Ir", "O", "O", "O", "O", "O", "O", "O", "O"], "positions_A": [[-19.829, -1.425, 18.597], [-18.316, 1.269, 19.073], [-17.609, -0.84, 18.366], [-14.861, 1.935, 18.497], [-17.037, 2.559, 18.114], [-15.433, -0.231, 17.961], [-19.868, 4.051, 19.012], [-18.26, 6.859, 19.262], [-17.672, 4.692, 18.599], [-14.908, 7.394, 18.294], [-17.118, 7.884, 17.798], [-15.511, 5.216, 17.818], [-14.208, -1.406, 19.154], [-12.63, 1.397, 18.668], [-12.184, -0.797, 18.186], [-9.459, 1.993, 18.286], [-11.658, 2.699, 17.266], [-9.996, -0.148, 17.711], [-14.28, 4.085, 19.055], [-12.744, 6.849, 19.058], [-12.173, 4.73, 18.324], [-9.386, 7.491, 18.539], [-11.537, 8.062, 17.873], [-9.932, 5.316, 18.042], [-8.764, 4.071, 19.191], [-7.182, 6.8, 18.908], [-6.775, 4.636, 18.132], [-4.088, 7.462, 18.054], [-6.294, 8.006, 17.432], [-4.578, 5.365, 17.175], [-10.852, -1.484, 15.805], [-8.106, 4.135, 15.886], [-8.127, -2.765, 15.886], [-5.372, 2.85, 15.837], [-5.426, -4.205, 15.865], [-2.725, 1.364, 15.872], [-2.691, -5.544, 15.865], [-0.013, 0.02, 15.847], [-11.318, 0.988, 14.731], [-14.055, -4.494, 14.755], [-8.643, -0.39, 14.736], [-11.402, -5.874, 14.664], [-5.94, -1.777, 14.713], [-8.644, -7.295, 14.741], [-3.22, -3.134, 14.819], [-5.962, -8.664, 14.67], [-13.012, -2.368, 14.662], [-10.242, 3.135, 14.692], [-10.272, -3.788, 14.672], [-7.545, 1.744, 14.735], [-7.609, -5.174, 14.784], [-4.873, 0.366, 14.665], [-4.88, -6.529, 14.677], [-2.155, -1.028, 14.786], [-9.435, 1.374, 14.661], [-12.168, -4.097, 14.701], [-6.756, -0.023, 14.648], [-9.51, -5.566, 14.79], [-4.043, -1.388, 14.67], [-6.774, -6.905, 14.651], [-1.31, -2.784, 14.83], [-4.075, -8.285, 14.638], [-12.172, -0.688, 14.626], [-9.452, 4.85, 14.655], [-9.455, -2.092, 14.632], [-6.768, 3.467, 14.635], [-6.775, -3.479, 14.67], [-4.05, 2.066, 14.643], [-4.047, -4.827, 14.663], [-1.368, 0.686, 14.655], [-10.814, -1.382, 13.368], [-8.11, 4.145, 13.368], [-8.11, -2.763, 13.368], [-5.407, 2.763, 13.368], [-5.407, -4.145, 13.368], [-2.704, 1.382, 13.368], [-2.704, -5.526, 13.368], [0.0, 0.0, 13.368], [-12.166, -4.145, 12.711], [-9.462, 1.382, 12.711], [-9.462, -5.526, 12.711], [-6.759, 0.0, 12.711], [-6.759, -6.908, 12.711], [-4.055, -1.382, 12.711], [-4.055, -8.289, 12.711], [-1.352, -2.763, 12.711], [-12.683, -1.748, 11.427], [-9.979, 3.779, 11.427], [-9.979, -3.129, 11.427], [-7.276, 2.397, 11.427], [-7.276, -4.51, 11.427], [-4.572, 1.016, 11.427], [-4.572, -5.892, 11.427], [-1.869, -0.366, 11.427], [-14.352, -5.16, 11.427], [-11.649, 0.366, 11.427], [-11.649, -6.542, 11.427], [-8.945, -1.016, 11.427], [-8.945, -7.923, 11.427], [-6.242, -2.397, 11.427], [-6.242, -9.305, 11.427], [-3.538, -3.779, 11.427], [-10.814, -1.382, 11.429], [-8.11, 4.145, 11.429], [-8.11, -2.763, 11.429], [-5.407, 2.763, 11.429], [-5.407, -4.145, 11.429], [-2.704, 1.382, 11.429], [-2.704, -5.526, 11.429], [0.0, 0.0, 11.429], [-13.518, -3.454, 11.429], [-10.814, 2.072, 11.429], [-10.814, -4.835, 11.429], [-8.11, 0.691, 11.429], [-8.11, -6.217, 11.429], [-5.407, -0.691, 11.429], [-5.407, -7.598, 11.429], [-2.704, -2.072, 11.429], [-12.166, -4.145, 10.166], [-9.462, 1.382, 10.166], [-9.462, -5.526, 10.166], [-6.759, 0.0, 10.166], [-6.759, -6.908, 10.166], [-4.055, -1.382, 10.166], [-4.055, -8.289, 10.166], [-1.352, -2.763, 10.166], [-8.11, 4.145, 9.487], [-10.814, -1.382, 9.487], [-5.407, 2.763, 9.487], [-8.11, -2.763, 9.487], [-2.704, 1.382, 9.487], [-5.407, -4.145, 9.487], [0.0, 0.0, 9.487], [-2.704, -5.526, 9.487], [-14.034, -4.51, 8.113], [-11.331, 1.016, 8.113], [-11.331, -5.892, 8.113], [-8.628, -0.366, 8.113], [-8.628, -7.274, 8.113], [-5.924, -1.748, 8.113], [-5.924, -8.655, 8.113], [-3.22, -3.129, 8.113], [-10.297, 3.129, 8.113], [-13.0, -2.397, 8.113], [-7.594, 1.748, 8.113], [-10.297, -3.779, 8.113], [-4.89, 0.366, 8.113], [-7.594, -5.16, 8.113], [-2.186, -1.016, 8.113], [-4.89, -6.542, 8.113], [-12.166, -4.145, 8.201], [-9.462, 1.382, 8.201], [-9.462, -5.526, 8.201], [-6.759, 0.0, 8.201], [-6.759, -6.908, 8.201], [-4.055, -1.382, 8.201], [-4.055, -8.289, 8.201], [-1.352, -2.763, 8.201], [-9.462, 4.835, 8.201], [-12.166, -0.691, 8.201], [-6.759, 3.454, 8.201], [-9.462, -2.072, 8.201], [-4.055, 2.072, 8.201], [-6.759, -3.454, 8.201], [-1.352, 0.691, 8.201], [-4.055, -4.835, 8.201], [-8.11, 4.145, 7.0], [-10.814, -1.382, 7.0], [-5.407, 2.763, 7.0], [-8.11, -2.763, 7.0], [-2.704, 1.382, 7.0], [-5.407, -4.145, 7.0], [0.0, 0.0, 7.0], [-2.704, -5.526, 7.0]]}, "structure_after_dft": {"cell_A": [[-10.814, 5.526, 0.0], [-5.407, -11.052, 0.0], [0.0, 0.0, 26.262]], "symbols": ["S", "S", "Pd", "Pd", "S", "S", "S", "S", "Pd", "Pd", "S", "S", "S", "S", "Pd", "Pd", "S", "S", "S", "S", "Pd", "Pd", "S", "S", "S", "S", "Pd", "Pd", "S", "S", "O", "O", "O", "O", "O", "O", "O", "O", "O", "O", "O", "O", "O", "O", "O", "O", "O", "O", "O", "O", "O", "O", "O", "O", "Ir", "Ir", "Ir", "Ir", "Ir", "Ir", "Ir", "Ir", "Ir", "Ir", "Ir", "Ir", "Ir", "Ir", "Ir", "Ir", "O", "O", "O", "O", "O", "O", "O", "O", "O", "O", "O", "O", "O", "O", "O", "O", "O", "O", "O", "O", "O", "O", "O", "O", "O", "O", "O", "O", "O", "O", "O", "O", "Ir", "Ir", "Ir", "Ir", "Ir", "Ir", "Ir", "Ir", "Ir", "Ir", "Ir", "Ir", "Ir", "Ir", "Ir", "Ir", "O", "O", "O", "O", "O", "O", "O", "O", "O", "O", "O", "O", "O", "O", "O", "O", "O", "O", "O", "O", "O", "O", "O", "O", "O", "O", "O", "O", "O", "O", "O", "O", "Ir", "Ir", "Ir", "Ir", "Ir", "Ir", "Ir", "Ir", "Ir", "Ir", "Ir", "Ir", "Ir", "Ir", "Ir", "Ir", "O", "O", "O", "O", "O", "O", "O", "O"], "positions_A": [[-19.798, -1.422, 18.504], [-18.313, 1.248, 18.97], [-17.595, -0.85, 18.241], [-14.848, 1.938, 18.484], [-17.022, 2.593, 18.093], [-15.426, -0.216, 17.896], [-19.897, 4.047, 18.975], [-18.246, 6.848, 19.329], [-17.686, 4.693, 18.665], [-14.909, 7.397, 18.281], [-17.14, 7.843, 17.786], [-15.541, 5.23, 17.894], [-14.197, -1.436, 19.049], [-12.624, 1.39, 18.646], [-12.176, -0.792, 18.104], [-9.418, 2.014, 18.33], [-11.66, 2.692, 17.242], [-9.961, -0.096, 17.688], [-14.244, 4.077, 19.051], [-12.733, 6.859, 19.032], [-12.156, 4.724, 18.288], [-9.378, 7.468, 18.433], [-11.526, 8.04, 17.806], [-9.892, 5.277, 17.992], [-8.736, 4.085, 19.242], [-7.177, 6.786, 18.8], [-6.78, 4.619, 18.093], [-4.082, 7.462, 17.955], [-6.296, 7.978, 17.295], [-4.592, 5.358, 17.138], [-10.842, -1.484, 15.814], [-8.111, 4.124, 15.888], [-8.118, -2.743, 15.893], [-5.371, 2.862, 15.85], [-5.428, -4.216, 15.872], [-2.717, 1.363, 15.886], [-2.675, -5.514, 15.875], [-0.016, 0.035, 15.857], [-11.314, 0.989, 14.717], [-14.06, -4.492, 14.767], [-8.639, -0.385, 14.725], [-11.406, -5.873, 14.651], [-5.937, -1.775, 14.718], [-8.65, -7.298, 14.741], [-3.23, -3.14, 14.812], [-5.963, -8.662, 14.665], [-13.013, -2.354, 14.665], [-10.236, 3.136, 14.679], [-10.269, -3.772, 14.652], [-7.54, 1.746, 14.724], [-7.602, -5.169, 14.793], [-4.864, 0.362, 14.673], [-4.881, -6.531, 14.682], [-2.156, -1.019, 14.775], [-9.432, 1.376, 14.664], [-12.166, -4.085, 14.717], [-6.747, -0.019, 14.663], [-9.509, -5.557, 14.792], [-4.041, -1.392, 14.665], [-6.777, -6.903, 14.66], [-1.313, -2.781, 14.831], [-4.077, -8.283, 14.653], [-12.17, -0.684, 14.635], [-9.452, 4.851, 14.664], [-9.448, -2.084, 14.629], [-6.766, 3.465, 14.639], [-6.771, -3.476, 14.676], [-4.052, 2.062, 14.656], [-4.05, -4.835, 14.665], [-1.365, 0.688, 14.654], [-10.814, -1.382, 13.384], [-8.11, 4.145, 13.384], [-8.11, -2.763, 13.384], [-5.407, 2.763, 13.384], [-5.407, -4.145, 13.384], [-2.704, 1.382, 13.384], [-2.704, -5.526, 13.384], [0.0, 0.0, 13.384], [-12.166, -4.145, 12.725], [-9.462, 1.382, 12.725], [-9.462, -5.526, 12.725], [-6.759, 0.0, 12.725], [-6.759, -6.908, 12.725], [-4.055, -1.382, 12.725], [-4.055, -8.289, 12.725], [-1.352, -2.763, 12.725], [-12.683, -1.748, 11.431], [-9.979, 3.779, 11.431], [-9.979, -3.129, 11.431], [-7.276, 2.397, 11.431], [-7.276, -4.51, 11.431], [-4.572, 1.016, 11.431], [-4.572, -5.892, 11.431], [-1.869, -0.366, 11.431], [-14.352, -5.16, 11.431], [-11.649, 0.366, 11.431], [-11.649, -6.542, 11.431], [-8.945, -1.016, 11.431], [-8.945, -7.923, 11.431], [-6.242, -2.397, 11.431], [-6.242, -9.305, 11.431], [-3.538, -3.779, 11.431], [-10.814, -1.382, 11.433], [-8.11, 4.145, 11.433], [-8.11, -2.763, 11.433], [-5.407, 2.763, 11.433], [-5.407, -4.145, 11.433], [-2.704, 1.382, 11.433], [-2.704, -5.526, 11.433], [0.0, 0.0, 11.433], [-13.518, -3.454, 11.433], [-10.814, 2.072, 11.433], [-10.814, -4.835, 11.433], [-8.11, 0.691, 11.433], [-8.11, -6.217, 11.433], [-5.407, -0.691, 11.433], [-5.407, -7.598, 11.433], [-2.704, -2.072, 11.433], [-12.166, -4.145, 10.146], [-9.462, 1.382, 10.146], [-9.462, -5.526, 10.146], [-6.759, 0.0, 10.146], [-6.759, -6.908, 10.146], [-4.055, -1.382, 10.146], [-4.055, -8.289, 10.146], [-1.352, -2.763, 10.146], [-8.11, 4.145, 9.479], [-10.814, -1.382, 9.479], [-5.407, 2.763, 9.479], [-8.11, -2.763, 9.479], [-2.704, 1.382, 9.479], [-5.407, -4.145, 9.479], [0.0, 0.0, 9.479], [-2.704, -5.526, 9.479], [-14.034, -4.51, 8.131], [-11.331, 1.016, 8.131], [-11.331, -5.892, 8.131], [-8.628, -0.366, 8.131], [-8.628, -7.274, 8.131], [-5.924, -1.748, 8.131], [-5.924, -8.655, 8.131], [-3.22, -3.129, 8.131], [-10.297, 3.129, 8.131], [-13.0, -2.397, 8.131], [-7.594, 1.748, 8.131], [-10.297, -3.779, 8.131], [-4.89, 0.366, 8.131], [-7.594, -5.16, 8.131], [-2.186, -1.016, 8.131], [-4.89, -6.542, 8.131], [-12.166, -4.145, 8.205], [-9.462, 1.382, 8.205], [-9.462, -5.526, 8.205], [-6.759, 0.0, 8.205], [-6.759, -6.908, 8.205], [-4.055, -1.382, 8.205], [-4.055, -8.289, 8.205], [-1.352, -2.763, 8.205], [-9.462, 4.835, 8.205], [-12.166, -0.691, 8.205], [-6.759, 3.454, 8.205], [-9.462, -2.072, 8.205], [-4.055, 2.072, 8.205], [-6.759, -3.454, 8.205], [-1.352, 0.691, 8.205], [-4.055, -4.835, 8.205], [-8.11, 4.145, 6.992], [-10.814, -1.382, 6.992], [-5.407, 2.763, 6.992], [-8.11, -2.763, 6.992], [-2.704, 1.382, 6.992], [-5.407, -4.145, 6.992], [0.0, 0.0, 6.992], [-2.704, -5.526, 6.992]]}}, {"contact_thickness": "12 planes", "contact_strains": [-0.0229, -0.0436], "area_A2": 149.4, "weight": 0.5, "values": {"electron_barrier_eV": 1.143, "hole_barrier_eV": 1.094, "work_function_of_slab_underside_eV": 5.962, "vacuum_level_change_on_adding_sheet_eV": -0.815, "rigid_work_of_separation_J_per_m2": 0.89, "spacing_between_outer_planes_A": 1.814}, "largest_force_eV_per_A": 0.018, "structure_from_learned_potential": {"cell_A": [[-10.814, 5.526, 0.0], [-5.407, -11.052, 0.0], [0.0, 0.0, 29.496]], "symbols": ["S", "S", "Pd", "Pd", "S", "S", "S", "S", "Pd", "Pd", "S", "S", "S", "S", "Pd", "Pd", "S", "S", "S", "S", "Pd", "Pd", "S", "S", "S", "S", "Pd", "Pd", "S", "S", "O", "O", "O", "O", "O", "O", "O", "O", "O", "O", "O", "O", "O", "O", "O", "O", "O", "O", "O", "O", "O", "O", "O", "O", "Ir", "Ir", "Ir", "Ir", "Ir", "Ir", "Ir", "Ir", "Ir", "Ir", "Ir", "Ir", "Ir", "Ir", "Ir", "Ir", "O", "O", "O", "O", "O", "O", "O", "O", "O", "O", "O", "O", "O", "O", "O", "O", "O", "O", "O", "O", "O", "O", "O", "O", "O", "O", "O", "O", "O", "O", "O", "O", "Ir", "Ir", "Ir", "Ir", "Ir", "Ir", "Ir", "Ir", "Ir", "Ir", "Ir", "Ir", "Ir", "Ir", "Ir", "Ir", "O", "O", "O", "O", "O", "O", "O", "O", "O", "O", "O", "O", "O", "O", "O", "O", "O", "O", "O", "O", "O", "O", "O", "O", "O", "O", "O", "O", "O", "O", "O", "O", "Ir", "Ir", "Ir", "Ir", "Ir", "Ir", "Ir", "Ir", "Ir", "Ir", "Ir", "Ir", "Ir", "Ir", "Ir", "Ir", "O", "O", "O", "O", "O", "O", "O", "O", "O", "O", "O", "O", "O", "O", "O", "O", "Ir", "Ir", "Ir", "Ir", "Ir", "Ir", "Ir", "Ir", "Ir", "Ir", "Ir", "Ir", "Ir", "Ir", "Ir", "Ir", "O", "O", "O", "O", "O", "O", "O", "O", "O", "O", "O", "O", "O", "O", "O", "O", "O", "O", "O", "O", "O", "O", "O", "O"], "positions_A": [[-19.831, -1.414, 21.825], [-18.318, 1.278, 22.298], [-17.61, -0.831, 21.594], [-14.863, 1.944, 21.724], [-17.038, 2.57, 21.342], [-15.434, -0.222, 21.188], [-19.872, 4.058, 22.239], [-18.264, 6.868, 22.496], [-17.675, 4.7, 21.835], [-14.911, 7.404, 21.528], [-17.121, 7.892, 21.032], [-15.515, 5.228, 21.059], [-14.21, -1.396, 22.383], [-12.631, 1.407, 21.893], [-12.185, -0.789, 21.413], [-9.461, 2.001, 21.516], [-11.659, 2.706, 20.491], [-9.998, -0.139, 20.937], [-14.28, 4.092, 22.286], [-12.745, 6.857, 22.287], [-12.175, 4.738, 21.55], [-9.388, 7.499, 21.769], [-11.539, 8.071, 21.102], [-9.933, 5.326, 21.271], [-8.767, 4.079, 22.42], [-7.184, 6.808, 22.139], [-6.778, 4.644, 21.36], [-4.089, 7.47, 21.28], [-6.297, 8.014, 20.662], [-4.58, 5.372, 20.399], [-10.853, -1.485, 19.034], [-8.106, 4.135, 19.115], [-8.127, -2.766, 19.114], [-5.373, 2.848, 19.066], [-5.426, -4.206, 19.093], [-2.726, 1.362, 19.1], [-2.693, -5.547, 19.093], [-0.013, 0.02, 19.075], [-11.318, 0.988, 17.957], [-14.056, -4.494, 17.977], [-8.642, -0.39, 17.96], [-11.401, -5.875, 17.888], [-5.939, -1.778, 17.935], [-8.645, -7.296, 17.966], [-3.22, -3.134, 18.043], [-5.962, -8.664, 17.893], [-13.013, -2.369, 17.883], [-10.242, 3.134, 17.915], [-10.272, -3.789, 17.894], [-7.546, 1.742, 17.958], [-7.609, -5.175, 18.006], [-4.873, 0.365, 17.887], [-4.88, -6.53, 17.898], [-2.155, -1.029, 18.008], [-9.436, 1.374, 17.88], [-12.169, -4.099, 17.918], [-6.756, -0.024, 17.866], [-9.51, -5.566, 18.011], [-4.042, -1.389, 17.886], [-6.774, -6.906, 17.87], [-1.311, -2.784, 18.053], [-4.075, -8.285, 17.857], [-12.172, -0.689, 17.854], [-9.452, 4.849, 17.882], [-9.455, -2.093, 17.86], [-6.768, 3.466, 17.863], [-6.775, -3.48, 17.897], [-4.051, 2.065, 17.871], [-4.048, -4.828, 17.89], [-1.369, 0.686, 17.883], [-10.814, -1.382, 16.598], [-8.11, 4.145, 16.598], [-8.11, -2.763, 16.598], [-5.407, 2.763, 16.598], [-5.407, -4.145, 16.598], [-2.704, 1.382, 16.598], [-2.704, -5.526, 16.598], [0.0, 0.0, 16.598], [-12.166, -4.145, 15.925], [-9.462, 1.382, 15.925], [-9.462, -5.526, 15.925], [-6.759, 0.0, 15.925], [-6.759, -6.908, 15.925], [-4.055, -1.382, 15.925], [-4.055, -8.289, 15.925], [-1.352, -2.763, 15.925], [-12.683, -1.748, 14.658], [-9.979, 3.779, 14.658], [-9.979, -3.129, 14.658], [-7.276, 2.397, 14.658], [-7.276, -4.51, 14.658], [-4.572, 1.016, 14.658], [-4.572, -5.892, 14.658], [-1.869, -0.366, 14.658], [-14.352, -5.16, 14.658], [-11.649, 0.366, 14.658], [-11.649, -6.542, 14.658], [-8.945, -1.016, 14.658], [-8.945, -7.923, 14.658], [-6.242, -2.397, 14.658], [-6.242, -9.305, 14.658], [-3.538, -3.779, 14.658], [-10.814, -1.382, 14.66], [-8.11, 4.145, 14.66], [-8.11, -2.763, 14.66], [-5.407, 2.763, 14.66], [-5.407, -4.145, 14.66], [-2.704, 1.382, 14.66], [-2.704, -5.526, 14.66], [0.0, 0.0, 14.66], [-13.518, -3.454, 14.66], [-10.814, 2.072, 14.66], [-10.814, -4.835, 14.66], [-8.11, 0.691, 14.66], [-8.11, -6.217, 14.66], [-5.407, -0.691, 14.66], [-5.407, -7.598, 14.66], [-2.704, -2.072, 14.66], [-12.166, -4.145, 13.384], [-9.462, 1.382, 13.384], [-9.462, -5.526, 13.384], [-6.759, 0.0, 13.384], [-6.759, -6.908, 13.384], [-4.055, -1.382, 13.384], [-4.055, -8.289, 13.384], [-1.352, -2.763, 13.384], [-8.11, 4.145, 12.702], [-10.814, -1.382, 12.702], [-5.407, 2.763, 12.702], [-8.11, -2.763, 12.702], [-2.704, 1.382, 12.702], [-5.407, -4.145, 12.702], [0.0, 0.0, 12.702], [-2.704, -5.526, 12.702], [-14.034, -4.51, 11.424], [-11.331, 1.016, 11.424], [-11.331, -5.892, 11.424], [-8.628, -0.366, 11.424], [-8.628, -7.274, 11.424], [-5.924, -1.748, 11.424], [-5.924, -8.655, 11.424], [-3.22, -3.129, 11.424], [-10.297, 3.129, 11.424], [-13.0, -2.397, 11.424], [-7.594, 1.748, 11.424], [-10.297, -3.779, 11.424], [-4.89, 0.366, 11.424], [-7.594, -5.16, 11.424], [-2.186, -1.016, 11.424], [-4.89, -6.542, 11.424], [-12.166, -4.145, 11.425], [-9.462, 1.382, 11.425], [-9.462, -5.526, 11.425], [-6.759, 0.0, 11.425], [-6.759, -6.908, 11.425], [-4.055, -1.382, 11.425], [-4.055, -8.289, 11.425], [-1.352, -2.763, 11.425], [-9.462, 4.835, 11.425], [-12.166, -0.691, 11.425], [-6.759, 3.454, 11.425], [-9.462, -2.072, 11.425], [-4.055, 2.072, 11.425], [-6.759, -3.454, 11.425], [-1.352, 0.691, 11.425], [-4.055, -4.835, 11.425], [-8.11, 4.145, 10.172], [-10.814, -1.382, 10.172], [-5.407, 2.763, 10.172], [-8.11, -2.763, 10.172], [-2.704, 1.382, 10.172], [-5.407, -4.145, 10.172], [0.0, 0.0, 10.172], [-2.704, -5.526, 10.172], [-9.462, 1.382, 9.485], [-12.166, -4.145, 9.485], [-6.759, 0.0, 9.485], [-9.462, -5.526, 9.485], [-4.055, -1.382, 9.485], [-6.759, -6.908, 9.485], [-1.352, -2.763, 9.485], [-4.055, -8.289, 9.485], [-8.11, 4.145, 8.202], [-10.814, -1.382, 8.202], [-5.407, 2.763, 8.202], [-8.11, -2.763, 8.202], [-2.704, 1.382, 8.202], [-5.407, -4.145, 8.202], [0.0, 0.0, 8.202], [-2.704, -5.526, 8.202], [-10.814, 2.072, 8.202], [-13.518, -3.454, 8.202], [-8.11, 0.691, 8.202], [-10.814, -4.835, 8.202], [-5.407, -0.691, 8.202], [-8.11, -6.217, 8.202], [-2.704, -2.072, 8.202], [-5.407, -7.598, 8.202], [-9.979, 3.779, 8.114], [-12.683, -1.748, 8.114], [-7.276, 2.397, 8.114], [-9.979, -3.129, 8.114], [-4.572, 1.016, 8.114], [-7.276, -4.51, 8.114], [-1.869, -0.366, 8.114], [-4.572, -5.892, 8.114], [-11.649, 0.366, 8.114], [-14.352, -5.16, 8.114], [-8.945, -1.016, 8.114], [-11.649, -6.542, 8.114], [-6.242, -2.397, 8.114], [-8.945, -7.923, 8.114], [-3.538, -3.779, 8.114], [-6.242, -9.305, 8.114], [-9.462, 1.382, 7.0], [-12.166, -4.145, 7.0], [-6.759, 0.0, 7.0], [-9.462, -5.526, 7.0], [-4.055, -1.382, 7.0], [-6.759, -6.908, 7.0], [-1.352, -2.763, 7.0], [-4.055, -8.289, 7.0]]}, "structure_after_dft": {"cell_A": [[-10.814, 5.526, 0.0], [-5.407, -11.052, 0.0], [0.0, 0.0, 29.496]], "symbols": ["S", "S", "Pd", "Pd", "S", "S", "S", "S", "Pd", "Pd", "S", "S", "S", "S", "Pd", "Pd", "S", "S", "S", "S", "Pd", "Pd", "S", "S", "S", "S", "Pd", "Pd", "S", "S", "O", "O", "O", "O", "O", "O", "O", "O", "O", "O", "O", "O", "O", "O", "O", "O", "O", "O", "O", "O", "O", "O", "O", "O", "Ir", "Ir", "Ir", "Ir", "Ir", "Ir", "Ir", "Ir", "Ir", "Ir", "Ir", "Ir", "Ir", "Ir", "Ir", "Ir", "O", "O", "O", "O", "O", "O", "O", "O", "O", "O", "O", "O", "O", "O", "O", "O", "O", "O", "O", "O", "O", "O", "O", "O", "O", "O", "O", "O", "O", "O", "O", "O", "Ir", "Ir", "Ir", "Ir", "Ir", "Ir", "Ir", "Ir", "Ir", "Ir", "Ir", "Ir", "Ir", "Ir", "Ir", "Ir", "O", "O", "O", "O", "O", "O", "O", "O", "O", "O", "O", "O", "O", "O", "O", "O", "O", "O", "O", "O", "O", "O", "O", "O", "O", "O", "O", "O", "O", "O", "O", "O", "Ir", "Ir", "Ir", "Ir", "Ir", "Ir", "Ir", "Ir", "Ir", "Ir", "Ir", "Ir", "Ir", "Ir", "Ir", "Ir", "O", "O", "O", "O", "O", "O", "O", "O", "O", "O", "O", "O", "O", "O", "O", "O", "Ir", "Ir", "Ir", "Ir", "Ir", "Ir", "Ir", "Ir", "Ir", "Ir", "Ir", "Ir", "Ir", "Ir", "Ir", "Ir", "O", "O", "O", "O", "O", "O", "O", "O", "O", "O", "O", "O", "O", "O", "O", "O", "O", "O", "O", "O", "O", "O", "O", "O"], "positions_A": [[-19.796, -1.415, 21.732], [-18.312, 1.256, 22.195], [-17.594, -0.843, 21.467], [-14.847, 1.946, 21.711], [-17.02, 2.601, 21.318], [-15.425, -0.208, 21.123], [-19.896, 4.056, 22.198], [-18.247, 6.855, 22.556], [-17.685, 4.7, 21.891], [-14.907, 7.404, 21.51], [-17.139, 7.85, 21.013], [-15.539, 5.238, 21.124], [-14.196, -1.429, 22.273], [-12.624, 1.398, 21.872], [-12.175, -0.785, 21.33], [-9.417, 2.021, 21.555], [-11.66, 2.699, 20.466], [-9.96, -0.087, 20.91], [-14.242, 4.084, 22.278], [-12.73, 6.866, 22.256], [-12.155, 4.731, 21.512], [-9.377, 7.476, 21.655], [-11.526, 8.048, 21.028], [-9.891, 5.284, 21.216], [-8.734, 4.093, 22.469], [-7.177, 6.792, 22.028], [-6.779, 4.626, 21.319], [-4.081, 7.468, 21.181], [-6.295, 7.985, 20.524], [-4.591, 5.364, 20.363], [-10.841, -1.482, 19.042], [-8.112, 4.124, 19.115], [-8.117, -2.742, 19.119], [-5.371, 2.86, 19.078], [-5.427, -4.214, 19.099], [-2.716, 1.363, 19.113], [-2.678, -5.52, 19.102], [-0.016, 0.037, 19.084], [-11.315, 0.989, 17.946], [-14.06, -4.492, 17.988], [-8.639, -0.386, 17.943], [-11.407, -5.873, 17.878], [-5.937, -1.776, 17.937], [-8.652, -7.298, 17.968], [-3.229, -3.14, 18.041], [-5.963, -8.662, 17.883], [-13.012, -2.355, 17.886], [-10.235, 3.136, 17.904], [-10.27, -3.772, 17.879], [-7.539, 1.746, 17.941], [-7.602, -5.169, 18.019], [-4.863, 0.362, 17.891], [-4.881, -6.531, 17.9], [-2.155, -1.019, 18.001], [-9.433, 1.375, 17.888], [-12.167, -4.085, 17.94], [-6.746, -0.02, 17.882], [-9.51, -5.557, 18.025], [-4.04, -1.393, 17.888], [-6.778, -6.903, 17.882], [-1.312, -2.78, 18.066], [-4.077, -8.283, 17.874], [-12.17, -0.684, 17.862], [-9.452, 4.85, 17.891], [-9.449, -2.084, 17.856], [-6.767, 3.465, 17.866], [-6.771, -3.476, 17.902], [-4.052, 2.062, 17.884], [-4.05, -4.835, 17.892], [-1.365, 0.688, 17.88], [-10.814, -1.382, 16.615], [-8.11, 4.145, 16.615], [-8.11, -2.763, 16.615], [-5.407, 2.763, 16.615], [-5.407, -4.145, 16.615], [-2.704, 1.382, 16.615], [-2.704, -5.526, 16.615], [0.0, 0.0, 16.615], [-12.166, -4.145, 15.947], [-9.462, 1.382, 15.947], [-9.462, -5.526, 15.947], [-6.759, 0.0, 15.947], [-6.759, -6.908, 15.947], [-4.055, -1.382, 15.947], [-4.055, -8.289, 15.947], [-1.352, -2.763, 15.947], [-12.683, -1.748, 14.673], [-9.979, 3.779, 14.673], [-9.979, -3.129, 14.673], [-7.276, 2.397, 14.673], [-7.276, -4.51, 14.673], [-4.572, 1.016, 14.673], [-4.572, -5.892, 14.673], [-1.869, -0.366, 14.673], [-14.352, -5.16, 14.673], [-11.649, 0.366, 14.673], [-11.649, -6.542, 14.673], [-8.945, -1.016, 14.673], [-8.945, -7.923, 14.673], [-6.242, -2.397, 14.673], [-6.242, -9.305, 14.673], [-3.538, -3.779, 14.673], [-10.814, -1.382, 14.672], [-8.11, 4.145, 14.672], [-8.11, -2.763, 14.672], [-5.407, 2.763, 14.672], [-5.407, -4.145, 14.672], [-2.704, 1.382, 14.672], [-2.704, -5.526, 14.672], [0.0, 0.0, 14.672], [-13.518, -3.454, 14.672], [-10.814, 2.072, 14.672], [-10.814, -4.835, 14.672], [-8.11, 0.691, 14.672], [-8.11, -6.217, 14.672], [-5.407, -0.691, 14.672], [-5.407, -7.598, 14.672], [-2.704, -2.072, 14.672], [-12.166, -4.145, 13.395], [-9.462, 1.382, 13.395], [-9.462, -5.526, 13.395], [-6.759, 0.0, 13.395], [-6.759, -6.908, 13.395], [-4.055, -1.382, 13.395], [-4.055, -8.289, 13.395], [-1.352, -2.763, 13.395], [-8.11, 4.145, 12.704], [-10.814, -1.382, 12.704], [-5.407, 2.763, 12.704], [-8.11, -2.763, 12.704], [-2.704, 1.382, 12.704], [-5.407, -4.145, 12.704], [0.0, 0.0, 12.704], [-2.704, -5.526, 12.704], [-14.034, -4.51, 11.423], [-11.331, 1.016, 11.423], [-11.331, -5.892, 11.423], [-8.628, -0.366, 11.423], [-8.628, -7.274, 11.423], [-5.924, -1.748, 11.423], [-5.924, -8.655, 11.423], [-3.22, -3.129, 11.423], [-10.297, 3.129, 11.423], [-13.0, -2.397, 11.423], [-7.594, 1.748, 11.423], [-10.297, -3.779, 11.423], [-4.89, 0.366, 11.423], [-7.594, -5.16, 11.423], [-2.186, -1.016, 11.423], [-4.89, -6.542, 11.423], [-12.166, -4.145, 11.426], [-9.462, 1.382, 11.426], [-9.462, -5.526, 11.426], [-6.759, 0.0, 11.426], [-6.759, -6.908, 11.426], [-4.055, -1.382, 11.426], [-4.055, -8.289, 11.426], [-1.352, -2.763, 11.426], [-9.462, 4.835, 11.426], [-12.166, -0.691, 11.426], [-6.759, 3.454, 11.426], [-9.462, -2.072, 11.426], [-4.055, 2.072, 11.426], [-6.759, -3.454, 11.426], [-1.352, 0.691, 11.426], [-4.055, -4.835, 11.426], [-8.11, 4.145, 10.152], [-10.814, -1.382, 10.152], [-5.407, 2.763, 10.152], [-8.11, -2.763, 10.152], [-2.704, 1.382, 10.152], [-5.407, -4.145, 10.152], [0.0, 0.0, 10.152], [-2.704, -5.526, 10.152], [-9.462, 1.382, 9.479], [-12.166, -4.145, 9.479], [-6.759, 0.0, 9.479], [-9.462, -5.526, 9.479], [-4.055, -1.382, 9.479], [-6.759, -6.908, 9.479], [-1.352, -2.763, 9.479], [-4.055, -8.289, 9.479], [-8.11, 4.145, 8.209], [-10.814, -1.382, 8.209], [-5.407, 2.763, 8.209], [-8.11, -2.763, 8.209], [-2.704, 1.382, 8.209], [-5.407, -4.145, 8.209], [0.0, 0.0, 8.209], [-2.704, -5.526, 8.209], [-10.814, 2.072, 8.209], [-13.518, -3.454, 8.209], [-8.11, 0.691, 8.209], [-10.814, -4.835, 8.209], [-5.407, -0.691, 8.209], [-8.11, -6.217, 8.209], [-2.704, -2.072, 8.209], [-5.407, -7.598, 8.209], [-9.979, 3.779, 8.139], [-12.683, -1.748, 8.139], [-7.276, 2.397, 8.139], [-9.979, -3.129, 8.139], [-4.572, 1.016, 8.139], [-7.276, -4.51, 8.139], [-1.869, -0.366, 8.139], [-4.572, -5.892, 8.139], [-11.649, 0.366, 8.139], [-14.352, -5.16, 8.139], [-8.945, -1.016, 8.139], [-11.649, -6.542, 8.139], [-6.242, -2.397, 8.139], [-8.945, -7.923, 8.139], [-3.538, -3.779, 8.139], [-6.242, -9.305, 8.139], [-9.462, 1.382, 6.994], [-12.166, -4.145, 6.994], [-6.759, 0.0, 6.994], [-9.462, -5.526, 6.994], [-4.055, -1.382, 6.994], [-6.759, -6.908, 6.994], [-1.352, -2.763, 6.994], [-4.055, -8.289, 6.994]]}}], "notes_on_the_results": {"notes": ["in the first cell, the atoms of the sheet's lowest plane lie from 1.27 to 2.23 Å over the contact's top plane, and the barriers are means over places that differ by up to 0.36 eV", "in the second cell, the atoms of the sheet's lowest plane lie from 1.27 to 2.22 Å over the contact's top plane, and the barriers are means over places that differ by up to 0.36 eV", "a bond in the sheet has changed by over 10%, so the barriers only say where the free sheet's edges would lie"]}, "run_times": ["starting structure from the learned potential PET-MAD, 2 runs (174 to 222 atoms): 172 to 302 s each on 16 vCPUs (AMD EPYC).", "r²SCAN+rVV10 relaxation in our DFT code, 2 runs (174 to 222 atoms): 636 to 1,281 s each on 60 vCPUs (AMD EPYC).", "r²SCAN+rVV10 single point in our DFT code, 2 runs (174 to 222 atoms): 289 to 428 s each on 60 vCPUs (AMD EPYC, Intel Xeon).", "r²SCAN+rVV10 single points on the whole and its two parts in our DFT code, 2 runs (174 to 222 atoms): 515 to 824 s each on 60 vCPUs (AMD EPYC, Intel Xeon)."]}